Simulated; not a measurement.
{"material": "amorphous SiO₂/largely crystalline HfO₂ with an oxide layer of Sc, at 10.9×10¹⁴ cations/cm²", "family": "thinner and thicker dipole layers between amorphous silica and largely crystalline hafnia", "design": {"dopant": "Sc", "codopant": null, "share": 50, "cations": 12}, "added_cations_1e14_per_cm2": {"Sc": 10.88}, "method": "Learned potentials made this structure. NEP89 quenched the two films, and PET-MAD relaxed them, and then, with every mass set to 25 u, melted the middle of the stack at 5000 K, held it at 3200 K for 4.5 ps, cooled it to 1400 K in 9 ps and then to 100 K, and relaxed it. r²SCAN at 500 eV (PAW, Γ point, dipole correction) then relaxed it for up to 12 steps, towards 0.12 eV/Å. Atoms tagged 0 stayed where the potentials put them, and those tagged 2 moved as one body. The undoped stacks' and crystalline oxides' values were calculated beforehand in the DFT code, with the same PAW files. A threshold shift is the vacuum step of a blank, which is the same stack with a layer of HfO₂, less this stack's. The blank's layer has as many cations as this one. What HSE06 adds to the blank is taken from a blank with eight. No cell was tested for whether bonds still join the silica to the hafnia.", "check_against_measurements": "At this dose the method failed its check. With La, Al and Y, mean shifts from the blank were 0.37 V off, where predicting no shift gives 0.29, though the three came out in the measured order. From the stack with no layer, which wasn't the check's zero, they were 0.20 V off. The measured values were interpolated or scaled from other doses, and the other elements and quantities are unchecked at this one. Measured with Sc alone, in other stacks: −0.05 V for a whole film of its oxide, with fixed charge taken out (Adachi et al., ECS Transactions 11(4), 157, 2007).", "limits": "There is no silicon channel, gate metal or fixed charge, and the layer was put at the interface by hand. The potentials have no explicit long-range electrostatics. PET-MAD's energies favour large dipoles more than r²SCAN's do, so it probably exaggerates differences between layers. The slab's free faces can set its gap. The melt's height is fixed by an assumed volume for each oxide, which the added thickness mostly repeats.", "note": "This is one small glass. Its step scatters from glass to glass by 0.6 to 1.2 V, depending on the layer, so only the mean of many is a prediction. A state's shares are as the DFT code divides it among the atoms, and another division would give other shares.", "zero_of_the_shifts": "The blank only adds HfO₂ to HfO₂, which should shift nothing, yet its vacuum step lies 0.41 ± 0.05 V from that of the stack with no layer, for an unknown cause. So the zero of these shifts is unsure by about that much, and those from the blank were mostly more negative than the measured ones. This layer's mean shift is negative from the blank and positive from the stack with no layer, so the calculation doesn't show which way it moves a threshold.", "threshold_shift_of_all_cells_V": {"mean": -0.152, "standard_error": 0.078, "cells": 127, "mean_from_the_stack_with_no_layer": 0.263}, "r2SCAN": {"vacuum_step_hafnia_less_silica_eV": -1.142, "slab_gap_eV": 4.175, "highest_filled_state_shares": {"O": 0.93, "Si": 0.0, "Hf": 0.01, "Sc": 0.06}, "lowest_empty_state_shares": {"O": 0.32, "Si": 0.01, "Hf": 0.13, "Sc": 0.54}, "threshold_shift_V": -1.405, "largest_force_left_eV_per_angstrom": 0.364, "dopants": {"Sc": {"effective_coordination_number": 4.77, "oxygen_bond_angstrom": 2.068, "share_of_its_oxygens_on_Si": 0.34, "share_of_its_oxygens_on_Hf": 0.58}}, "Si_O_Si_bridges": 42, "oxygens_on_one_Si": 12, "O_O_bonds": 0}, "structure_from_the_learned_potentials": {"cell_angstrom": [10.5, 10.5, 30.0], "elements": "O O Si O O O O Si Si O O Si O O O Si O O Si Si Si O O Si O O O Si O O Si Si O O O O O Si Si O O O Si Si O O Si O O Si O O O O O O O O O Si O Si Si O O O O Si Si O O Si Hf O O O Hf Hf O O O Hf O Hf O Hf Hf O O Hf Hf O O O O Hf O O O O Hf Hf O Hf Hf O O O O O O O O O Hf Hf Hf Hf O O O O O Hf O O Hf O O O O Hf O O O Hf Hf O O O Hf O O O O Sc O Sc Sc Sc O Sc O Sc O Sc O O O Sc Sc O O O O Sc O O Sc O O O Sc O", "tags": "100010111010110001101101111100110011101101010001000101011110010100001000112212121111212222222122211212122112112211121222122111111112122211221221111111111111111111111111111111", "positions_angstrom": [[9.727, 2.735, 10.583], [0.514, 7.755, 8.098], [7.578, 5.099, 6.137], [5.448, 2.96, 7.491], [10.331, 0.108, 11.158], [6.96, 9.418, 5.919], [9.599, 7.828, 11.583], [9.656, 3.333, 12.13], [2.611, 0.573, 9.519], [1.35, 4.02, 5.552], [2.727, 7.971, 11.549], [0.034, 3.964, 6.537], [1.278, 1.526, 9.493], [2.649, 7.386, 14.206], [3.249, 5.728, 5.782], [6.077, 6.374, 8.39], [7.47, 6.648, 5.563], [9.913, 6.049, 9.846], [10.268, 1.329, 10.011], [3.808, 7.034, 6.547], [6.814, 2.627, 11.974], [8.248, 2.755, 12.714], [5.039, 7.69, 5.718], [9.36, 8.745, 14.552], [1.137, 6.018, 11.942], [9.134, 9.68, 13.202], [6.96, 1.782, 10.585], [5.126, 4.921, 10.751], [6.71, 7.757, 7.823], [0.316, 5.029, 7.728], [6.748, 0.262, 9.927], [2.93, 8.527, 13.084], [4.504, 6.445, 7.921], [2.979, 3.756, 7.624], [0.41, 2.687, 12.882], [2.779, 0.316, 11.102], [9.393, 4.971, 12.149], [4.164, 3.02, 8.448], [10.088, 6.262, 11.438], [7.823, 8.334, 14.9], [4.05, 3.232, 5.3], [2.015, 6.226, 9.531], [5.555, 2.891, 5.884], [9.199, 9.427, 11.596], [9.461, 0.794, 8.731], [3.743, 1.508, 8.856], [9.966, 0.881, 7.201], [5.401, 10.232, 10.566], [0.534, 10.145, 6.888], [2.902, 4.169, 6.032], [2.411, 9.718, 8.628], [6.005, 6.057, 9.974], [6.595, 4.036, 5.372], [7.537, 9.214, 17.298], [0.008, 2.388, 6.924], [4.349, 9.256, 13.197], [5.598, 7.772, 15.974], [6.136, 4.08, 11.691], [3.805, 5.576, 11.46], [0.559, 6.25, 8.739], [9.084, 4.483, 5.971], [6.692, 8.971, 15.898], [1.488, 8.949, 7.542], [4.493, 3.83, 9.767], [8.576, 0.774, 6.391], [6.12, 1.372, 5.709], [6.996, 5.216, 7.672], [7.029, 0.372, 6.645], [2.474, 6.445, 11.086], [2.605, 8.134, 6.656], [6.599, 0.377, 8.27], [6.583, 7.89, 6.199], [1.559, 9.051, 19.45], [2.9, 9.04, 21.059], [6.473, 5.569, 24.692], [1.554, 0.321, 22.886], [4.29, 3.874, 20.556], [2.665, 9.068, 23.168], [4.837, 2.394, 15.92], [9.331, 3.82, 22.688], [5.463, 2.056, 20.867], [3.92, 7.363, 17.16], [8.159, 9.099, 21.009], [9.627, 3.786, 20.519], [4.031, 2.071, 24.657], [8.674, 3.957, 16.777], [0.078, 0.318, 24.273], [4.084, 0.322, 22.692], [9.279, 2.071, 24.648], [2.668, 2.071, 23.177], [7.915, 5.568, 23.164], [9.278, 5.574, 24.644], [6.474, 9.064, 24.693], [2.952, 2.125, 20.923], [1.222, 2.069, 24.7], [5.329, 0.315, 24.277], [4.081, 3.818, 22.693], [8.069, 7.324, 19.235], [10.415, 7.518, 14.552], [6.8, 3.816, 22.886], [4.308, 7.338, 20.576], [5.328, 7.316, 24.271], [5.68, 3.722, 18.935], [5.329, 3.817, 24.278], [7.917, 2.068, 23.17], [0.167, 5.546, 20.873], [2.939, 5.619, 21.025], [1.551, 3.819, 22.887], [8.155, 5.446, 20.92], [3.152, 9.279, 16.642], [9.328, 7.318, 22.681], [6.801, 0.317, 22.883], [8.237, 3.694, 18.934], [1.99, 6.84, 16.594], [6.834, 2.082, 19.431], [0.076, 3.819, 24.276], [6.936, 9.013, 19.306], [2.665, 5.571, 23.171], [1.22, 5.571, 24.694], [9.332, 0.323, 22.686], [10.233, 4.711, 15.948], [4.079, 7.316, 22.687], [6.474, 2.065, 24.697], [4.244, 0.357, 20.564], [0.193, 1.977, 20.613], [8.319, 1.835, 16.69], [9.561, 0.323, 20.595], [5.498, 0.533, 18.74], [7.324, 3.827, 15.33], [5.426, 9.139, 20.686], [2.905, 0.13, 19.075], [0.076, 7.318, 24.268], [0.204, 9.12, 20.921], [1.548, 7.319, 22.876], [4.031, 9.067, 24.643], [7.915, 9.068, 23.163], [6.93, 5.562, 19.191], [6.089, 10.444, 15.593], [6.799, 7.318, 22.875], [1.223, 9.066, 24.693], [9.561, 7.28, 20.595], [9.28, 9.069, 24.638], [4.029, 5.571, 24.648], [8.162, 2.097, 21.024], [8.094, 0.364, 19.14], [3.967, 3.348, 14.158], [3.218, 1.761, 13.176], [1.24, 5.665, 15.144], [1.538, 5.601, 19.414], [3.62, 3.714, 17.034], [1.778, 9.659, 13.586], [6.668, 1.913, 15.195], [7.472, 5.527, 17.235], [1.729, 2.242, 19.184], [10.063, 9.711, 15.709], [3.999, 0.558, 17.168], [5.443, 5.626, 20.649], [2.639, 1.954, 17.368], [0.439, 3.891, 18.924], [4.561, 0.392, 12.223], [9.137, 0.111, 17.297], [7.965, 9.804, 10.609], [0.433, 7.369, 19.078], [5.101, 4.875, 14.124], [5.934, 1.839, 13.121], [6.13, 5.598, 15.537], [2.992, 4.034, 18.989], [2.98, 7.43, 19.02], [1.536, 0.997, 12.661], [4.594, 5.508, 16.886], [0.17, 10.486, 18.691], [5.539, 7.436, 18.771], [1.539, 8.627, 15.445], [2.586, 4.161, 15.351]]}, "structure_after_r2SCAN": {"cell_angstrom": [10.5, 10.5, 30.0], "elements": "O O Si O O O O Si Si O O Si O O O Si O O Si Si Si O O Si O O O Si O O Si Si O O O O O Si Si O O O Si Si O O Si O O Si O O O O O O O O O Si O Si Si O O O O Si Si O O Si Hf O O O Hf Hf O O O Hf O Hf O Hf Hf O O Hf Hf O O O O Hf O O O O Hf Hf O Hf Hf O O O O O O O O O Hf Hf Hf Hf O O O O O Hf O O Hf O O O O Hf O O O Hf Hf O O O Hf O O O O Sc O Sc Sc Sc O Sc O Sc O Sc O O O Sc Sc O O O O Sc O O Sc O O O Sc O", "tags": "100010111010110001101101111100110011101101010001000101011110010100001000112212121111212222222122211212122112112211121222122111111112122211221221111111111111111111111111111111", "positions_angstrom": [[9.757, 2.804, 10.567], [0.514, 7.755, 8.098], [7.578, 5.099, 6.137], [5.448, 2.96, 7.491], [10.119, 0.159, 11.214], [6.96, 9.418, 5.919], [9.669, 7.868, 11.528], [9.656, 3.393, 12.111], [2.643, 0.546, 9.543], [1.35, 4.02, 5.552], [2.414, 7.945, 11.6], [0.034, 3.964, 6.537], [1.271, 1.464, 9.684], [2.023, 7.515, 14.345], [3.249, 5.728, 5.782], [6.077, 6.374, 8.39], [7.47, 6.648, 5.563], [9.9, 6.036, 9.833], [10.196, 1.346, 10.033], [3.808, 7.034, 6.547], [6.823, 2.619, 11.92], [8.267, 2.777, 12.673], [5.039, 7.69, 5.718], [8.411, 8.798, 14.377], [1.115, 5.862, 11.88], [8.425, 9.614, 12.954], [7.079, 1.768, 10.535], [5.146, 4.932, 10.737], [6.71, 7.757, 7.823], [0.316, 5.029, 7.728], [6.728, 0.258, 9.918], [2.488, 8.514, 13.144], [4.504, 6.445, 7.921], [2.979, 3.756, 7.624], [0.522, 2.845, 12.816], [2.862, 0.222, 11.102], [9.353, 5.031, 12.196], [4.164, 3.02, 8.448], [10.082, 6.275, 11.416], [6.875, 8.369, 14.665], [4.05, 3.232, 5.3], [2.012, 6.224, 9.502], [5.555, 2.891, 5.884], [9.016, 9.384, 11.476], [9.461, 0.794, 8.731], [3.743, 1.508, 8.856], [9.966, 0.881, 7.201], [5.429, 10.289, 10.693], [0.534, 10.145, 6.888], [2.902, 4.169, 6.032], [2.411, 9.718, 8.628], [6.041, 6.062, 9.966], [6.595, 4.036, 5.372], [6.3, 9.475, 16.996], [0.008, 2.388, 6.924], [3.958, 9.1, 13.25], [4.533, 7.968, 15.695], [6.176, 4.11, 11.671], [3.85, 5.702, 11.367], [0.559, 6.25, 8.739], [9.084, 4.483, 5.971], [5.661, 9.118, 15.504], [1.488, 8.949, 7.542], [4.484, 3.826, 9.778], [8.576, 0.774, 6.391], [6.12, 1.372, 5.709], [6.996, 5.216, 7.672], [7.029, 0.372, 6.645], [2.435, 6.428, 11.064], [2.605, 8.134, 6.656], [6.599, 0.377, 8.27], [6.583, 7.89, 6.199], [0.232, 9.325, 19.182], [1.542, 9.324, 20.796], [5.089, 5.867, 24.417], [0.17, 0.619, 22.611], [2.911, 4.152, 20.289], [1.281, 9.366, 22.893], [3.633, 2.482, 15.908], [7.947, 4.118, 22.413], [4.105, 2.329, 20.596], [2.775, 7.608, 16.844], [6.796, 9.408, 20.723], [8.247, 4.087, 20.26], [2.647, 2.369, 24.382], [7.453, 4.194, 16.606], [-1.305, 0.616, 23.998], [2.7, 0.62, 22.417], [7.896, 2.369, 24.373], [1.284, 2.369, 22.902], [6.531, 5.867, 22.89], [7.894, 5.872, 24.369], [5.091, 9.362, 24.418], [1.584, 2.418, 20.652], [-0.162, 2.367, 24.425], [3.946, 0.614, 24.002], [2.698, 4.116, 22.418], [6.733, 7.617, 18.957], [9.519, 7.613, 14.337], [5.417, 4.115, 22.61], [2.956, 7.617, 20.302], [3.944, 7.614, 23.996], [4.241, 3.925, 18.611], [3.945, 4.115, 24.003], [6.533, 2.366, 22.895], [-1.193, 5.839, 20.581], [1.572, 5.923, 20.757], [0.168, 4.117, 22.612], [6.783, 5.752, 20.646], [2.049, 9.558, 16.402], [7.945, 7.616, 22.406], [5.417, 0.616, 22.608], [6.828, 3.976, 18.708], [0.756, 7.14, 16.458], [5.48, 2.347, 19.162], [-1.308, 4.117, 24.001], [5.596, 9.329, 19.013], [1.281, 5.869, 22.896], [-0.163, 5.87, 24.419], [7.949, 0.621, 22.411], [9.011, 4.934, 15.792], [2.695, 7.614, 22.412], [5.09, 2.363, 24.422], [2.904, 0.623, 20.32], [-1.18, 2.287, 20.354], [7.084, 2.095, 16.486], [8.219, 0.615, 20.322], [4.203, 0.737, 18.505], [6.195, 4.069, 15.083], [4.081, 9.405, 20.419], [1.575, 0.401, 18.827], [-1.308, 7.616, 23.993], [-1.143, 9.409, 20.65], [0.164, 7.617, 22.601], [2.648, 9.365, 24.368], [6.531, 9.366, 22.888], [5.59, 5.885, 18.892], [5.342, 10.594, 14.921], [5.415, 7.616, 22.6], [-0.161, 9.364, 24.418], [8.216, 7.576, 20.325], [7.896, 9.368, 24.363], [2.646, 5.87, 24.373], [6.789, 2.374, 20.757], [6.788, 0.654, 18.838], [2.49, 3.461, 13.996], [3.046, 1.616, 13.261], [0.043, 5.85, 15.109], [0.193, 5.907, 19.109], [2.526, 3.946, 16.94], [1.302, 9.686, 13.394], [5.473, 2.171, 15.0], [6.222, 5.776, 16.964], [0.35, 2.562, 18.922], [9.028, 9.803, 15.533], [2.657, 0.878, 17.021], [4.076, 5.892, 20.315], [1.312, 2.274, 17.177], [-0.984, 4.185, 18.624], [4.539, 0.265, 12.421], [7.882, 0.342, 17.006], [7.928, 9.672, 10.33], [-0.908, 7.666, 18.81], [3.906, 4.696, 13.96], [5.856, 1.828, 12.937], [4.936, 5.739, 15.242], [1.613, 4.344, 18.75], [1.692, 7.734, 18.732], [1.47, 0.935, 12.421], [3.445, 5.751, 16.636], [-1.134, 10.79, 18.44], [4.236, 7.732, 18.48], [0.559, 8.821, 15.208], [1.374, 4.396, 15.322]]}, "run_times": ["melt and quench of 2 cells with the learned potential PET-MAD, 64 runs (174 atoms): 2,165 to 7,647 s each on 4 vCPUs (AMD EPYC, Intel Xeon).", "r²SCAN relaxation, 128 runs (174 atoms): 92 to 1,336 s each on 16 vCPUs (AMD EPYC, Intel Xeon).", "HSE06 single point, 4 runs (174 atoms): 486 to 856 s each on 16 vCPUs (AMD EPYC, Intel Xeon)."]}